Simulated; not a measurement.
{"formula": "ZrTi3N4", "space_group": "Pm-3m", "property": "pair of antisites", "of": {"defect": "Ti and Zr on each other's sites", "charge": 0}, "method": {"name": "r²SCAN supercell, relaxed in a fixed cell", "program": "dft", "known_error": "It wasn't checked against measurement; in seven tests a larger cell changed it by up to 0.34 eV, and may change it by more where the two atoms aren't neighbours or leave their sites."}, "notes": ["Two nearby atoms of unlike elements, from among Ti and Zr, were exchanged in a supercell of 72 atoms that repeats every 9.7 Å, and all atoms were relaxed in the fixed cell."], "structure": {"cell": {"a": 4.343}, "sites": [["Zr", "1a", 0, 0, 0], ["Ti", "3c", 0, 0.5, 0.5], ["N", "1b", 0.5, 0.5, 0.5], ["N", "3d", 0.5, 0, 0]], "relaxed_in": "r²SCAN", "starting_structure": "an ordered model of a disordered alloy, made by putting other elements into a structure from the Materials Project or the Crystallography Open Database and relaxing it with the learned potential PET-OMat"}, "values": {"energy_to_exchange_two_nearby_atoms_eV": -0.47}, "ground_state": {"method": "r²SCAN", "program": "dft", "energy_above_hull_meV_per_atom": 74, "magnetic_order": "none"}, "notes_on_the_results": {"notes": ["The pair is Ti–Zr (3.07 Å), whose exchange takes −0.47 eV. Since that is below zero, the crystal is lower with some atoms exchanged than in this order.", "The mean distance to the atoms that were nearest to each site goes from 2.17 to 2.23 Å with Zr on Ti's site (6 N) and from 2.17 to 2.11 Å with Ti on Zr's site (6 N).", "A learned potential (PET-OMat) gave DFT its first guess, and found no other low minimum by pushing the atoms around this pair, leaving aside any in which it goes back."]}, "run_times": {"this_property": ["The learned potential PET-OMat, relaxations of a supercell with an antisite pair (72 atoms, 1 defect position): 24 s on 16 vCPUs (AMD EPYC).", "r²SCAN relaxation in a fixed cell, 2 runs (72 atoms, 3×3×3 k-mesh, 4 steps): 5 s each on one H100 GPU.", "r²SCAN single point (72 atoms, 3×3×3 k-mesh, spin-polarised): 76 s on 16 vCPUs (AMD EPYC).", "r²SCAN single point, 2 runs (72 atoms): 5 s (3×3×3 k-mesh, spin-polarised) and 11 s (6×6×6 k-mesh) on one H100 GPU.", "r²SCAN single point, 2 runs (8 atoms): 12 s (243 k-points) and 72 s (1,944 k-points) on 4 vCPUs (AMD EPYC).", "Together these used 32 vCPU-minutes and 25 s of an H100.", "Its runs, timed or not, include those on the perfect crystal."]}}